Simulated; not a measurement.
{"formula": "V2C", "space_group": "Pbcn", "property": "Bader charges", "method": {"name": "r²SCAN, with Bader's analysis of the density", "program": "our DFT code", "known_error": "In our tests on over 100 crystals, our DFT code's and VASP's mean charges of an element differed by 0.01 e in the median, and by about 0.3 e at most, in perchlorates, where our DFT code's match a calculation with all the electrons."}, "notes": ["A Bader charge is not an oxidation state: in a salt it's usually smaller, and in an alloy it also counts how the atoms share the space.", "Our own script averages the atoms' charges, and gives any maximum of the density on a bond between two like atoms of a non-metal or metalloid to those atoms.", "Electrons between the atoms, as in an electride, count as an atom's unless the density has a maximum there.", "The remaining notes are on the crystal's structure and ground state.", "A real form can lie above another if it is made at high pressure or temperature. DFT can also misrank two forms, as r²SCAN puts rutile above anatase, and hcp Co above bcc."], "caution": "The crystal's structure or ground state is in some doubt; see the notes after the results.", "values": {"mean_charges_e": {"V": 0.99, "C": -1.98}, "mean_basin_volumes_Å3": {"V": 10.6, "C": 11.2}}, "structure": {"cell": {"a": 4.511, "b": 5.738, "c": 5.002}, "sites": [["V", "8d", 0.2427, 0.1169, 0.0757], ["C", "4c", 0, 0.3746, 0.25]], "relaxed_in": "r²SCAN", "starting_structure": "a measured one from the Crystallography Open Database"}, "ground_state": {"method": "r²SCAN", "program": "our DFT code", "energy_above_hull_meV_per_atom": 9, "magnetic_order": "none"}, "notes_on_the_results": {"notes": ["The remaining notes are on the crystal's structure and ground state.", "The crystal lies 9 meV per atom above another structure of this formula, one built by analogy with a form of Nb₂C, in space group Pnma."]}, "run_times": {"this_property": ["Our DFT code, r²SCAN single point with Bader charges (12 atoms, 672 k-points): 41 s on 4 vCPUs (AMD EPYC)."]}}